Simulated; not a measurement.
{"material": "amorphous Zr₀.₆Zn₀.₄O₁.₆ on Si", "family": "amorphous insulators on silicon, germanium and other cubic channels", "design": {"channel": "Si", "host": "Zr", "guest": "Zn", "share": 0.4, "nitrogen": 0}, "what": "one periodic stack of amorphous Zr₀.₆Zn₀.₄O₁.₆ and Si(001), with two interfaces", "formula": "Zn18Zr27O88Si88", "method": "A stack is periodic, with two abrupt interfaces on Si(001), and has no native oxide, interlayer, hydrogen or fixed charge. The insulator has just enough extra anions to take the electrons of the faces' cut bonds. The insulator was melted and quenched between the faces by the learned potential PET-MAD, with every mass set to 25 u, under restraints that keep the channel whole, its back bonds free of anions, the anions apart and the film unpolarised. Then r²SCAN relaxed it for up to about eight steps at one k-point, with the channel's inner planes held, and lined up the two sides by the potentials at their atoms. The insulator's edges are medians over 6 cells of the glass alone, which PET-MAD quenched and r²SCAN relaxed. They are from PBE0 with 1/ε∞ of exact exchange, in one snapshot of PET-MAD's zero-point and 300 K vibrations. The channel's edges are HSE06's at r²SCAN's lattice, with the valence edge raised as spin–orbit coupling raises r²SCAN's. The code is our DFT code, but for the channel's lattice and spin–orbit shift and the glass's ε∞, which are VASP's.", "check_against_measurements": {"summary": "This method failed its check, against internal photoemission from one group on 12 channels and photoemission from seven groups on silicon. Between channels, a change in the insulator's conduction edge over the channel's valence edge was 0.68 eV off (root mean square), where 0.5 was allowed and predicting no change gives 0.70. A change of insulator was 0.69 eV off for electrons, against 0.64, and 0.87 for holes, against 0.92. Without silica, both were about twice as far off as predicting no change. Against internal photoemission, the conduction edges of insulators other than silica lay 0.5 eV too low on silicon, on average, and 0.5 eV too high on germanium. Barriers for holes were 0.7 eV too high on average, and Al₂O₃'s and HfO₂'s on silicon 0.9 to 2.3 eV too high. Nine of the alloy channels weren't compared, SiGe among them. The channel's gap, which the barrier for electrons subtracts, is unchecked, as are the density, the permittivity and the bonds.", "properties": {}}, "caveats": ["The potential feels no long-range field, and it sets where the ions near the interface end up, and so the interface's dipole. Melting eight pairs again in r²SCAN moved their mean barriers by up to 0.7 eV, and the standard errors leave that out.", "A stack has a gap if r²SCAN gives it over 0.3 eV at its one k-point. The others are averaged in, and the mean is unsound if they are the majority.", "By our own rule, a cell is partly crystallised if its cations' strongest Bragg peak is over half a perfect crystal's. Glassy ones have 0.15 to 0.4 of it, and some lie between.", "The hybrid's gaps of these glasses can miss those of real films by about 2 eV either way. Silica's is 9.9 eV against a measured 8.9 (Afanas'ev and Stesmans, 2000)."], "why_null": "On silicon, melts by this potential put the conduction edges of Al₂O₃, AlN and ZrO₂ 0.9 to 1.7 eV below those from internal photoemission, so such melts' barriers are left null where the cations are mostly Al or mostly Zr.", "against_photoemission": "This very pair wasn't compared. In the check's ZrO₂ on Si, the insulator's conduction edge over the channel's valence edge is 0.57 eV below the median of 3 series of measurements (whose values span 1.0 eV), and the barrier for holes is 0.30 eV above the median of 3 series of measurements (whose values span 0.6 eV). This design may miss by another amount.", "this_stack": {"electron_barrier_ev": null, "hole_barrier_ev": null, "r2scan_gap_at_one_k_point_ev": 1.115}, "mean_of_all_stacks": {"electron_barrier_ev": null, "hole_barrier_ev": null, "percent_with_a_gap": 100.0}, "partly_crystallised": false, "strongest_bragg_peak_of_the_cations": 0.304, "mean_atom_of_the_channel_faces": {"bonds_to_insulator_anions": 2.0, "bonds_to_insulator_cations": 0.0, "bonds_along_the_face": 0.0, "share_with_under_four_bonds": 0.0}, "largest_force_left_ev_angstrom": 0.075, "quench_ps": 14.1, "structure_from_learned_potential": {"lattice_angstrom": [[10.88, 0.0, 0.0], [0.0, 10.88, 0.0], [0.0, 0.0, 30.571]], "sites_fractional": [["Si", 0.9739, 0.9833, 0.4468], ["Si", 0.2595, 0.2732, 0.4455], ["Si", 0.9756, 0.4971, 0.446], ["Si", 0.2809, 0.7669, 0.4459], ["Si", 0.4841, 0.9792, 0.444], ["Si", 0.7751, 0.2827, 0.4536], ["Si", 0.4663, 0.48, 0.4483], ["Si", 0.7708, 0.7737, 0.4383], ["Si", 0.1204, 0.3837, 0.402], ["Si", 0.3729, 0.1282, 0.4032], ["Si", 0.1258, 0.8756, 0.405], ["Si", 0.3758, 0.6234, 0.3998], ["Si", 0.6239, 0.3769, 0.4067], ["Si", 0.8725, 0.1339, 0.4043], ["Si", 0.6253, 0.8811, 0.397], ["Si", 0.8723, 0.6256, 0.3972], ["Si", 0.0005, 0.2517, 0.3575], ["Si", 0.2491, 0.0006, 0.358], ["Si", 0.0047, 0.7517, 0.3567], ["Si", 0.2475, 0.5018, 0.3559], ["Si", 0.5026, 0.2504, 0.3586], ["Si", 0.7531, 0.0088, 0.356], ["Si", 0.5018, 0.749, 0.3553], ["Si", 0.7436, 0.4973, 0.3567], ["Si", 0.125, 0.125, 0.3114], ["Si", 0.375, 0.375, 0.3114], ["Si", 0.125, 0.625, 0.3114], ["Si", 0.375, 0.875, 0.3114], ["Si", 0.625, 0.125, 0.3114], ["Si", 0.875, 0.375, 0.3114], ["Si", 0.625, 0.625, 0.3114], ["Si", 0.875, 0.875, 0.3114], ["Si", 0.0, 0.0, 0.2669], ["Si", 0.25, 0.25, 0.2669], ["Si", 0.0, 0.5, 0.2669], ["Si", 0.25, 0.75, 0.2669], ["Si", 0.5, 0.0, 0.2669], ["Si", 0.75, 0.25, 0.2669], ["Si", 0.5, 0.5, 0.2669], ["Si", 0.75, 0.75, 0.2669], ["Si", 0.125, 0.375, 0.2224], ["Si", 0.375, 0.125, 0.2224], ["Si", 0.125, 0.875, 0.2224], ["Si", 0.375, 0.625, 0.2224], ["Si", 0.625, 0.375, 0.2224], ["Si", 0.875, 0.125, 0.2224], ["Si", 0.625, 0.875, 0.2224], ["Si", 0.875, 0.625, 0.2224], ["Si", 0.0, 0.25, 0.1779], ["Si", 0.25, 0.0, 0.1779], ["Si", 0.0, 0.75, 0.1779], ["Si", 0.25, 0.5, 0.1779], ["Si", 0.5, 0.25, 0.1779], ["Si", 0.75, 0.0, 0.1779], ["Si", 0.5, 0.75, 0.1779], ["Si", 0.75, 0.5, 0.1779], ["Si", 0.125, 0.125, 0.1335], ["Si", 0.375, 0.375, 0.1335], ["Si", 0.125, 0.625, 0.1335], ["Si", 0.375, 0.875, 0.1335], ["Si", 0.625, 0.125, 0.1335], ["Si", 0.875, 0.375, 0.1335], ["Si", 0.625, 0.625, 0.1335], ["Si", 0.875, 0.875, 0.1335], ["Si", 0.0007, 0.0009, 0.0881], ["Si", 0.2544, 0.247, 0.0863], ["Si", 0.9995, 0.5019, 0.0915], ["Si", 0.2576, 0.7433, 0.0897], ["Si", 0.4959, 0.0025, 0.0871], ["Si", 0.7558, 0.245, 0.0871], ["Si", 0.5053, 0.4948, 0.0869], ["Si", 0.7494, 0.7505, 0.0883], ["Si", 0.1254, 0.3826, 0.0477], ["Si", 0.3744, 0.1215, 0.0365], ["Si", 0.1353, 0.8753, 0.0485], ["Si", 0.3808, 0.6187, 0.0423], ["Si", 0.6339, 0.3715, 0.0414], ["Si", 0.8798, 0.1187, 0.0391], ["Si", 0.6235, 0.875, 0.0439], ["Si", 0.879, 0.6245, 0.0458], ["Si", 0.9911, 0.277, 0.0021], ["Si", 0.2645, 0.9623, 0.9943], ["Si", 0.0286, 0.7348, 0.0067], ["Si", 0.2285, 0.5199, 0.9998], ["Si", 0.5364, 0.2224, 0.9964], ["Si", 0.7335, 0.0034, 0.9956], ["Si", 0.4826, 0.7657, 0.9991], ["Si", 0.7827, 0.4825, 0.9988], ["O", 0.71, 0.1072, 0.868], ["Zn", 0.5766, 0.6168, 0.7043], ["O", 0.7522, 0.8875, 0.8191], ["O", 0.7292, 0.3517, 0.8792], ["O", 0.6446, 0.3205, 0.6], ["O", 0.2514, 0.4603, 0.9519], ["O", 0.4231, 0.5275, 0.6894], ["Zn", 0.79, 0.4184, 0.7844], ["Zr", 0.324, 0.6428, 0.6432], ["O", 0.9879, 0.7918, 0.96], ["Zn", 0.0839, 0.9521, 0.8242], ["Zn", 0.495, 0.709, 0.7802], ["Zr", 0.1051, 0.7449, 0.911], ["O", 0.4976, 0.5428, 0.4957], ["O", 0.019, 0.5806, 0.4876], ["Zr", 0.315, 0.1674, 0.8385], ["Zr", 0.638, 0.675, 0.6091], ["Zr", 0.869, 0.2155, 0.8609], ["O", 0.0969, 0.2441, 0.6672], ["O", 0.6193, 0.3544, 0.7756], ["Zr", 0.0282, 0.5058, 0.6968], ["O", 0.1503, 0.8504, 0.776], ["Zn", 0.5252, 0.4595, 0.8168], ["O", 0.2625, 0.7348, 0.5848], ["O", 0.426, 0.8271, 0.7405], ["O", 0.7306, 0.2433, 0.5019], ["Zn", 0.6543, 0.1105, 0.5294], ["O", 0.2195, 0.2482, 0.5778], ["O", 0.1443, 0.4266, 0.7403], ["O", 0.037, 0.0594, 0.7251], ["Zr", 0.517, 0.4061, 0.6391], ["O", 0.2867, 0.706, 0.8838], ["O", 0.2388, 0.7961, 0.6705], ["Zr", 0.4814, 0.7554, 0.8837], ["O", 0.2741, 0.0161, 0.7175], ["O", 0.5444, 0.0581, 0.6872], ["Zn", 0.7281, 0.7071, 0.8268], ["O", 0.495, 0.7561, 0.6532], ["Zr", 0.3653, 0.1282, 0.5897], ["O", 0.0055, 0.6803, 0.7111], ["O", 0.4712, 0.0973, 0.8735], ["O", 0.8752, 0.8717, 0.4549], ["Zn", 0.0966, 0.0975, 0.9246], ["Zn", 0.2821, 0.5798, 0.8378], ["O", 0.1624, 0.5125, 0.5639], ["Zr", 0.1713, 0.8975, 0.6046], ["Zn", 0.3206, 0.9203, 0.7845], ["O", 0.6721, 0.0847, 0.7763], ["O", 0.7829, 0.7737, 0.6153], ["O", 0.8934, 0.8722, 0.736], ["Zn", 0.658, 0.5852, 0.5158], ["O", 0.5491, 0.008, 0.4909], ["O", 0.9551, 0.4611, 0.6329], ["Zr", 0.9565, 0.1087, 0.6628], ["O", 0.0775, 0.2491, 0.9604], ["O", 0.3765, 0.864, 0.9838], ["O", 0.6591, 0.5378, 0.6545], ["O", 0.9581, 0.3603, 0.8918], ["Zr", 0.0909, 0.1486, 0.5381], ["Zr", 0.6546, 0.1468, 0.6386], ["O", 0.1916, 0.2201, 0.488], ["O", 0.384, 0.8714, 0.4566], ["Zr", 0.2045, 0.1845, 0.7237], ["O", 0.6126, 0.8819, 0.8869], ["O", 0.8216, 0.5527, 0.8255], ["O", 0.3244, 0.9955, 0.6307], ["O", 0.6141, 0.2905, 0.6859], ["Zn", 0.4014, 0.6495, 0.5403], ["O", 0.3725, 0.2771, 0.729], ["O", 0.2275, 0.0183, 0.5556], ["O", 0.5645, 0.6226, 0.8505], ["Zn", 0.0838, 0.3588, 0.7979], ["Zr", 0.1382, 0.3856, 0.9062], ["O", 0.0125, 0.8523, 0.872], ["O", 0.5041, 0.2853, 0.9498], ["O", 0.5526, 0.7373, 0.5536], ["Zn", 0.3269, 0.4542, 0.7386], ["O", 0.7408, 0.5424, 0.5676], ["Zr", 0.8492, 0.0321, 0.7634], ["O", 0.7565, 0.9625, 0.5423], ["Zn", 0.7887, 0.3274, 0.6973], ["Zn", 0.7191, 0.739, 0.9446], ["O", 0.7906, 0.0205, 0.6355], ["Zr", 0.572, 0.2482, 0.8909], ["Zr", 0.5448, 0.2031, 0.7441], ["O", 0.6374, 0.1148, 0.9813], ["O", 0.1974, 0.2172, 0.8878], ["Zr", 0.1207, 0.3825, 0.6066], ["O", 0.2475, 0.001, 0.8382], ["O", 0.4593, 0.8451, 0.8245], ["O", 0.0365, 0.9266, 0.6521], ["O", 0.933, 0.0536, 0.8216], ["O", 0.3645, 0.3742, 0.46], ["O", 0.1805, 0.4409, 0.8444], ["O", 0.6678, 0.6717, 0.7537], ["Zr", 0.0873, 0.865, 0.7163], ["O", 0.0328, 0.5793, 0.9024], ["O", 0.9826, 0.3107, 0.5637], ["Zr", 0.4175, 0.9165, 0.6856], ["O", 0.0303, 0.8055, 0.5667], ["O", 0.5509, 0.0961, 0.5832], ["O", 0.2588, 0.7047, 0.4951], ["O", 0.4518, 0.329, 0.8519], ["O", 0.8773, 0.3925, 0.4634], ["O", 0.8325, 0.2504, 0.638], ["Zr", 0.8285, 0.9251, 0.8828], ["Zr", 0.8713, 0.9147, 0.5874], ["O", 0.9155, 0.2986, 0.8036], ["O", 0.1918, 0.9668, 0.9481], ["Zr", 0.8265, 0.3863, 0.5908], ["O", 0.7573, 0.5524, 0.952], ["O", 0.5393, 0.7179, 0.952], ["O", 0.3897, 0.5582, 0.7877], ["O", 0.4447, 0.549, 0.6004], ["O", 0.1879, 0.5134, 0.6539], ["O", 0.929, 0.0816, 0.9047], ["O", 0.1394, 0.6408, 0.9878], ["O", 0.7699, 0.9179, 0.9533], ["O", 0.1895, 0.2106, 0.7878], ["O", 0.0093, 0.0373, 0.4943], ["O", 0.8079, 0.7221, 0.8901], ["Zn", 0.6273, 0.8599, 0.5173], ["O", 0.8678, 0.4575, 0.7258], ["Zr", 0.1156, 0.6621, 0.535], ["O", 0.4435, 0.0961, 0.7887], ["Zr", 0.8495, 0.521, 0.889], ["Zr", 0.5803, 0.9969, 0.8294], ["O", 0.8833, 0.3753, 0.9865], ["O", 0.4085, 0.2603, 0.632], ["Zn", 0.8325, 0.7063, 0.7345], ["O", 0.825, 0.1512, 0.7117], ["O", 0.7051, 0.7252, 0.4827], ["O", 0.0028, 0.0627, 0.5908]]}, "structure_after_r2scan": {"lattice_angstrom": [[10.88, 0.0, 0.0], [0.0, 10.88, 0.0], [0.0, 0.0, 30.571]], "sites_fractional": [["Si", 0.9722, 0.9826, 0.4458], ["Si", 0.2581, 0.2715, 0.4449], ["Si", 0.974, 0.4961, 0.4447], ["Si", 0.28, 0.7642, 0.4451], ["Si", 0.4814, 0.9775, 0.4431], ["Si", 0.7736, 0.2817, 0.4523], ["Si", 0.4659, 0.4766, 0.4469], ["Si", 0.7695, 0.7733, 0.4378], ["Si", 0.1196, 0.3828, 0.402], ["Si", 0.3709, 0.1269, 0.403], ["Si", 0.125, 0.8745, 0.4053], ["Si", 0.3748, 0.6211, 0.3995], ["Si", 0.6235, 0.3759, 0.406], ["Si", 0.8715, 0.1331, 0.4039], ["Si", 0.6238, 0.8804, 0.3969], ["Si", 0.8714, 0.6257, 0.3968], ["Si", 0.9999, 0.2512, 0.3572], ["Si", 0.2485, 0.999, 0.3577], ["Si", 0.0043, 0.7518, 0.3563], ["Si", 0.2464, 0.5001, 0.3555], ["Si", 0.5013, 0.2494, 0.3581], ["Si", 0.7522, 0.0075, 0.3557], ["Si", 0.5007, 0.7479, 0.3551], ["Si", 0.7437, 0.4969, 0.3562], ["Si", 0.125, 0.125, 0.3114], ["Si", 0.375, 0.375, 0.3114], ["Si", 0.125, 0.625, 0.3114], ["Si", 0.375, 0.875, 0.3114], ["Si", 0.625, 0.125, 0.3114], ["Si", 0.875, 0.375, 0.3114], ["Si", 0.625, 0.625, 0.3114], ["Si", 0.875, 0.875, 0.3114], ["Si", 0.0, 0.0, 0.2669], ["Si", 0.25, 0.25, 0.2669], ["Si", 0.0, 0.5, 0.2669], ["Si", 0.25, 0.75, 0.2669], ["Si", 0.5, 0.0, 0.2669], ["Si", 0.75, 0.25, 0.2669], ["Si", 0.5, 0.5, 0.2669], ["Si", 0.75, 0.75, 0.2669], ["Si", 0.125, 0.375, 0.2224], ["Si", 0.375, 0.125, 0.2224], ["Si", 0.125, 0.875, 0.2224], ["Si", 0.375, 0.625, 0.2224], ["Si", 0.625, 0.375, 0.2224], ["Si", 0.875, 0.125, 0.2224], ["Si", 0.625, 0.875, 0.2224], ["Si", 0.875, 0.625, 0.2224], ["Si", 0.0, 0.25, 0.1779], ["Si", 0.25, 0.0, 0.1779], ["Si", 0.0, 0.75, 0.1779], ["Si", 0.25, 0.5, 0.1779], ["Si", 0.5, 0.25, 0.1779], ["Si", 0.75, 0.0, 0.1779], ["Si", 0.5, 0.75, 0.1779], ["Si", 0.75, 0.5, 0.1779], ["Si", 0.125, 0.125, 0.1335], ["Si", 0.375, 0.375, 0.1335], ["Si", 0.125, 0.625, 0.1335], ["Si", 0.375, 0.875, 0.1335], ["Si", 0.625, 0.125, 0.1335], ["Si", 0.875, 0.375, 0.1335], ["Si", 0.625, 0.625, 0.1335], ["Si", 0.875, 0.875, 0.1335], ["Si", 1.0, 0.0012, 0.0884], ["Si", 0.2536, 0.2477, 0.0866], ["Si", 0.9993, 0.5022, 0.0914], ["Si", 0.2563, 0.7435, 0.0898], ["Si", 0.4956, 0.0017, 0.0875], ["Si", 0.7552, 0.2449, 0.0872], ["Si", 0.5039, 0.4949, 0.0872], ["Si", 0.7489, 0.7505, 0.0885], ["Si", 0.1241, 0.3816, 0.0474], ["Si", 0.3731, 0.1211, 0.0373], ["Si", 0.1333, 0.8755, 0.0487], ["Si", 0.3773, 0.6168, 0.0421], ["Si", 0.6313, 0.3707, 0.0418], ["Si", 0.8781, 0.1174, 0.039], ["Si", 0.6209, 0.8724, 0.044], ["Si", 0.8774, 0.6254, 0.0456], ["Si", 0.9875, 0.2773, 0.0026], ["Si", 0.2635, 0.9637, 0.9957], ["Si", 0.0268, 0.7363, 0.0067], ["Si", 0.2236, 0.5199, 0.9993], ["Si", 0.5337, 0.2211, 0.9974], ["Si", 0.7291, 0.0024, 0.9964], ["Si", 0.4776, 0.7648, 0.9995], ["Si", 0.7799, 0.4812, 0.0001], ["O", 0.7028, 0.1025, 0.868], ["Zn", 0.5607, 0.6197, 0.7028], ["O", 0.7456, 0.8821, 0.82], ["O", 0.7199, 0.3468, 0.8793], ["O", 0.6375, 0.3208, 0.6001], ["O", 0.2434, 0.4601, 0.951], ["O", 0.4107, 0.5245, 0.6884], ["Zn", 0.7817, 0.4159, 0.7847], ["Zr", 0.3125, 0.6419, 0.6418], ["O", 0.9857, 0.7939, 0.9599], ["Zn", 0.0759, 0.9463, 0.8246], ["Zn", 0.4849, 0.7049, 0.7805], ["Zr", 0.0959, 0.7364, 0.9108], ["O", 0.4988, 0.5374, 0.4947], ["O", 0.0168, 0.5793, 0.4868], ["Zr", 0.307, 0.1618, 0.839], ["Zr", 0.6293, 0.6739, 0.6085], ["Zr", 0.8615, 0.2102, 0.8609], ["O", 0.0886, 0.2412, 0.6668], ["O", 0.6113, 0.3494, 0.7765], ["Zr", 0.0188, 0.5021, 0.6966], ["O", 0.1417, 0.8486, 0.7747], ["Zn", 0.5166, 0.4546, 0.8176], ["O", 0.2531, 0.7348, 0.5845], ["O", 0.4176, 0.8227, 0.7399], ["O", 0.7289, 0.2432, 0.501], ["Zn", 0.6523, 0.1093, 0.5278], ["O", 0.2152, 0.2465, 0.5784], ["O", 0.1357, 0.4209, 0.7397], ["O", 0.029, 0.0546, 0.7239], ["Zr", 0.5081, 0.4043, 0.6391], ["O", 0.2773, 0.7008, 0.8829], ["O", 0.2276, 0.7934, 0.6702], ["Zr", 0.4721, 0.7507, 0.8843], ["O", 0.27, 0.0169, 0.7168], ["O", 0.5382, 0.0546, 0.6869], ["Zn", 0.721, 0.7037, 0.8286], ["O", 0.4847, 0.753, 0.653], ["Zr", 0.3609, 0.1242, 0.588], ["O", 0.993, 0.6761, 0.7115], ["O", 0.4636, 0.0923, 0.8735], ["O", 0.8737, 0.8713, 0.4545], ["Zn", 0.0895, 0.0963, 0.9256], ["Zn", 0.2714, 0.5753, 0.837], ["O", 0.1532, 0.5119, 0.5641], ["Zr", 0.1617, 0.8984, 0.604], ["Zn", 0.3123, 0.9163, 0.784], ["O", 0.6649, 0.08, 0.7765], ["O", 0.7728, 0.7736, 0.6157], ["O", 0.8821, 0.8695, 0.7351], ["Zn", 0.6582, 0.5832, 0.5146], ["O", 0.5444, 0.007, 0.4905], ["O", 0.9463, 0.4592, 0.6328], ["Zr", 0.9491, 0.1062, 0.6622], ["O", 0.0706, 0.2497, 0.9597], ["O", 0.3726, 0.8633, 0.9839], ["O", 0.6477, 0.5373, 0.6542], ["O", 0.9483, 0.3552, 0.8915], ["Zr", 0.0869, 0.1482, 0.537], ["Zr", 0.6454, 0.1456, 0.6382], ["O", 0.19, 0.2195, 0.4879], ["O", 0.3829, 0.8686, 0.4563], ["Zr", 0.1961, 0.1822, 0.7236], ["O", 0.6035, 0.8776, 0.8867], ["O", 0.8109, 0.5485, 0.8267], ["O", 0.3187, 0.9921, 0.6296], ["O", 0.6061, 0.2888, 0.6863], ["Zn", 0.3987, 0.6409, 0.5383], ["O", 0.3652, 0.2738, 0.7293], ["O", 0.222, 0.0169, 0.5549], ["O", 0.5557, 0.6199, 0.85], ["Zn", 0.0751, 0.3535, 0.7975], ["Zr", 0.1289, 0.3821, 0.9065], ["O", 0.0034, 0.8451, 0.8715], ["O", 0.4979, 0.2825, 0.9505], ["O", 0.5458, 0.7351, 0.553], ["Zn", 0.3184, 0.45, 0.7382], ["O", 0.7337, 0.5413, 0.5679], ["Zr", 0.8419, 0.0295, 0.7632], ["O", 0.7514, 0.9595, 0.5417], ["Zn", 0.7802, 0.3223, 0.6976], ["Zn", 0.7119, 0.7351, 0.9464], ["O", 0.7844, 0.0217, 0.6339], ["Zr", 0.5641, 0.2427, 0.8919], ["Zr", 0.5371, 0.1991, 0.7445], ["O", 0.6347, 0.1143, 0.9811], ["O", 0.1873, 0.2147, 0.8863], ["Zr", 0.1135, 0.38, 0.6061], ["O", 0.2401, 0.9954, 0.838], ["O", 0.4513, 0.8408, 0.8243], ["O", 0.025, 0.9218, 0.6518], ["O", 0.9285, 0.052, 0.8204], ["O", 0.3647, 0.3709, 0.4596], ["O", 0.1689, 0.4378, 0.844], ["O", 0.6553, 0.6675, 0.7522], ["Zr", 0.0749, 0.858, 0.7154], ["O", 0.0219, 0.5731, 0.9028], ["O", 0.9763, 0.3063, 0.564], ["Zr", 0.4091, 0.9161, 0.6855], ["O", 0.023, 0.8034, 0.5663], ["O", 0.5477, 0.0946, 0.5821], ["O", 0.2575, 0.7003, 0.4946], ["O", 0.4433, 0.3236, 0.8524], ["O", 0.8754, 0.392, 0.4623], ["O", 0.824, 0.2493, 0.6382], ["Zr", 0.8202, 0.9195, 0.8844], ["Zr", 0.8647, 0.9118, 0.587], ["O", 0.9063, 0.2952, 0.8036], ["O", 0.1919, 0.975, 0.9496], ["Zr", 0.8191, 0.3847, 0.5906], ["O", 0.7502, 0.5491, 0.9529], ["O", 0.5313, 0.715, 0.9518], ["O", 0.3815, 0.5527, 0.7876], ["O", 0.4345, 0.5457, 0.5994], ["O", 0.1778, 0.5118, 0.6536], ["O", 0.9234, 0.0759, 0.904], ["O", 0.1357, 0.6416, 0.9865], ["O", 0.763, 0.9158, 0.9537], ["O", 0.182, 0.2063, 0.7878], ["O", 0.005, 0.0384, 0.4935], ["O", 0.7995, 0.7184, 0.8914], ["Zn", 0.6212, 0.8579, 0.5163], ["O", 0.8596, 0.4516, 0.7259], ["Zr", 0.1112, 0.662, 0.5342], ["O", 0.4364, 0.0913, 0.7888], ["Zr", 0.8384, 0.5139, 0.8903], ["Zr", 0.5728, 0.9919, 0.8298], ["O", 0.8811, 0.3761, 0.9863], ["O", 0.4076, 0.2531, 0.6315], ["Zn", 0.8184, 0.7055, 0.7332], ["O", 0.8163, 0.1469, 0.7113], ["O", 0.7043, 0.7247, 0.4825], ["O", 0.0018, 0.0568, 0.5906]]}, "definitions": "The barrier for holes is the channel's valence edge less the insulator's, and that for electrons is the insulator's conduction edge less the channel's. By our own rule, the glass's valence edge passes over one filled level for every 20 anions, which in oxides usually puts it 0.2 to 0.7 eV under the highest, and with nitrogen can put it further. Its conduction edge passes over up to as many empty levels that are spread over fewer than ten atoms.", "run_times": ["r²SCAN and HSE06 on the channel's crystal in our DFT code (8 atoms): 26 s on 16 vCPUs (Intel Xeon).", "melt, quench and vibrations of the glass with PET-MAD, 6 runs (109 atoms): 2,096 to 2,521 s each on 4 vCPUs (AMD EPYC).", "r²SCAN relaxation of the glass in our DFT code, 6 runs (109 atoms): 171 to 1,187 s each on 16 vCPUs (AMD EPYC, Intel Xeon).", "levels of the glass in our DFT code, once with HSE06 and twice with dielectric-dependent PBE0, 6 runs (109 atoms): 314 to 492 s each on 16 vCPUs (AMD EPYC, Intel Xeon).", "melt and quench of the insulator on the channel with PET-MAD, 10 runs (221 atoms): 831 to 1,867 s each on 16 vCPUs (AMD EPYC, Intel Xeon).", "r²SCAN relaxation of the stack in our DFT code, 10 runs (221 atoms): 110 to 210 s each on 16 vCPUs (AMD EPYC, Intel Xeon)."]}